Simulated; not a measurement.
{"formula": "C12H12CoN4O4", "space_group": "C2/c", "property": "Bader charges", "method": {"name": "r²SCAN+rVV10, with Bader's analysis of the density", "program": "our DFT code", "known_error": "In our tests on over 100 crystals, our DFT code's and VASP's mean charges of an element differed by 0.01 e in the median, and by about 0.3 e at most, in perchlorates, where our DFT code's match a calculation with all the electrons."}, "notes": ["Sites are numbered by element in the order of the structure's list, and are given only where an element's atoms differ by 0.05 e or more.", "A Bader charge is not an oxidation state: in a salt it's usually smaller, and in an alloy it also counts how the atoms share the space.", "Our own script averages the atoms' charges, and gives any maximum of the density on a bond between two like atoms of a non-metal or metalloid to those atoms.", "The remaining notes are on the crystal's structure and ground state.", "Without a U, the gap in r²SCAN+rVV10 of a compound with moments on an open d shell can be several times too narrow.", "r²SCAN+rVV10 can choose the wrong magnetic order, or give one to a crystal that really has none."], "values": {"mean_charges_e": {"Co": 1.4, "C": 0.54, "O": -1.25, "N": -1.33, "H": 0.21}, "charges_of_unlike_sites_e": {"C1": 1.72, "C2": 0.53, "C3": 0.51, "C4": 0.49, "C5": -0.03, "C6": -0.02, "H1": 0.47, "H2": 0.48, "H3": 0.08, "H4": 0.08, "H5": 0.08, "H6": 0.06}, "mean_basin_volumes_Å3": {"Co": 9.7, "C": 9.8, "O": 15.0, "N": 14.9, "H": 5.2}}, "structure": {"cell": {"a": 15.986, "b": 5.49, "c": 16.132, "beta": 116.48}, "sites": [["Co", "4e", 0, 0.1662, 0.25], ["C", "8f", 0.0008, 0.3328, 0.7026], ["C", "8f", 0.1549, 0.288, 0.5725], ["C", "8f", 0.1966, 0.0383, 0.3995], ["C", "8f", 0.2005, 0.3198, 0.2967], ["C", "8f", 0.2042, 0.1554, 0.655], ["C", "8f", 0.2082, 0.4489, 0.5473], ["O", "8f", 0.002, 0.1292, 0.6676], ["O", "8f", -0.0005, 0.4629, 0.3328], ["N", "8f", 0.0627, 0.2548, 0.5199], ["N", "8f", 0.1489, 0.1704, 0.3221], ["H", "8f", 0.0251, 0.1762, 0.5493], ["H", "8f", 0.0293, 0.3514, 0.4606], ["H", "8f", 0.1546, 0.0774, 0.9204], ["H", "8f", 0.1625, 0.4239, 0.2339], ["H", "8f", 0.1674, 0.0315, 0.6794], ["H", "8f", 0.1752, 0.4458, -0.016]], "relaxed_in": "r²SCAN+rVV10", "starting_structure": "a measured one from the Crystallography Open Database"}, "ground_state": {"method": "r²SCAN+rVV10", "program": "our DFT code", "energy_above_hull_meV_per_atom": 161, "magnetic_order": "antiferromagnetic"}, "notes_on_the_results": {"notes": ["The basins leave out 2% of the cell, where the density is under 0.001 electrons per bohr³."]}, "run_times": {"this_property": ["Our DFT code, r²SCAN+rVV10 single point with Bader charges (132 atoms, 50 k-points, spin-polarised): 7.5 min on 16 vCPUs (Intel Xeon)."]}}